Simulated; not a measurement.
{"formula": "V5P2N", "space_group": "Pbam", "property": "electric field gradients and quadrupole couplings", "method": {"name": "r²SCAN", "program": "dft", "known_error": "In our tests on 74 crystals, 83 quadrupole couplings of various elements lay typically 10% from the measured ones, and within 25% four times in five, though small ones can be far off."}, "notes": ["The gradients are for atoms at rest. Vzz is the tensor's principal value of largest size. A coupling is the size of eQVzz/h, for the isotope's tabulated quadrupole moment Q (Stone, IAEA, INDC(NDS)-0833, 2021). A site's number counts its element's sites in the structure's order."], "caution": "Some of these results are doubtful; see the notes after them.", "structure": {"cell": {"a": 6.447, "b": 9.157, "c": 3.097}, "sites": [["V", "2a", 0, 0, 0], ["V", "4g", 0.1312, 0.3063, 0], ["V", "4h", 0.1886, 0.5655, 0.5], ["P", "4h", 0.0848, 0.822, 0.5], ["N", "2c", 0, 0.5, 0]], "relaxed_in": "r²SCAN", "starting_structure": "a calculated one from the Alexandria database"}, "values": {"sites": {"V1": {"Vzz_1e21_V_per_m2": -2.03, "asymmetry": 0.55, "Vzz_axis": "at 65° to its shortest bond (to P)", "isotope": "51V", "quadrupole_coupling_size_MHz": 2.55, "highest_NQR_line_MHz": 0.529}, "V2": {"Vzz_1e21_V_per_m2": -4.34, "asymmetry": 0.44, "Vzz_axis": "along b", "isotope": "51V", "quadrupole_coupling_size_MHz": 5.46, "highest_NQR_line_MHz": 1.15}, "V3": {"Vzz_1e21_V_per_m2": 1.83, "asymmetry": 0.21, "Vzz_axis": "at 67° to its shortest bond (to N)", "isotope": "51V", "quadrupole_coupling_size_MHz": 2.3, "highest_NQR_line_MHz": 0.49}, "P": {"Vzz_1e21_V_per_m2": 2.27, "asymmetry": 0.68}, "N": {"Vzz_1e21_V_per_m2": -1.42, "asymmetry": 0.57, "isotope": "14N", "quadrupole_coupling_size_MHz": 0.702, "highest_NQR_line_MHz": 0.626}}}, "ground_state": {"method": "r²SCAN", "program": "dft", "energy_above_hull_meV_per_atom": 24, "magnetic_order": "none"}, "notes_on_the_results": {"notes": ["By Löwdin's projections, V1's d orbitals hold 4.23 electrons, and dxy + dx²−y² − (dxz + dyz)/2 − dz² is −0.11, with z along the axis of Vzz; V2's d orbitals hold 4.11 electrons, and dxy + dx²−y² − (dxz + dyz)/2 − dz² is −0.04, with z along the axis of Vzz; V3's d orbitals hold 3.98 electrons, and dxy + dx²−y² − (dxz + dyz)/2 − dz² is −0.01, with z along the axis of Vzz. These counts move charge from anions to cations, so they compare only between sites with like neighbours, and to about 0.03 electron. A positive imbalance makes Vzz more positive, but uneven p orbitals, which aren't counted, often outweigh it.", "At P and N, a coarser mesh of k-points may change the gradient by up to a quarter, or by 0.04 × 10²¹ V/m² where it is small."]}, "run_times": {"this_property": ["r²SCAN single point with electric field gradients, 2 runs (16 atoms): 12 s (480 k-points) and 22 s (980 k-points) on 16 vCPUs (AMD EPYC).", "r²SCAN single point (16 atoms, 480 k-points): 17 s on 16 vCPUs (AMD EPYC).", "Together these used 14 vCPU-minutes."]}}